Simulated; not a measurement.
{"formula": "ErCuSi", "space_group": "P6_3/mmc", "property": "optical response and colour of a metal", "method": {"name": "r²SCAN", "program": "our DFT code", "known_error": "In our tests on 21 metals, its reflectance near 633 nm missed the measured one by 4 percentage points in the median, but by 19 to 28 in copper, TiN and AuAl₂, and in an earlier test by 38 in VN."}, "notes": ["The spectrum is that of independent particles, without local fields or spin–orbit coupling. The free electrons' damping isn't calculated, but taken as 0.1 eV. The transitions between bands are smeared by 0.1 eV, and their lifetimes, which would smooth peaks and dips, are left out.", "A reflectance is a flat surface's at normal incidence, and the colour is that of its mirror reflection in daylight. They and ε are means over polarisations. The film is free-standing and has that mean ε, and the sunlight is AM1.5G. The sphere is far smaller than the wavelength, and a value for a range is a mean over photon energy.", "r²SCAN puts the filled d bands of Cu too high, so any transitions from them begin too low, in a true metal by some tenths of an eV. The 4f electrons of Er are held in the core, so every transition from or to them is missing.", "The lowest plasmon is taken as the first energy at which ε₁ rises through zero with an ε₂ under 2, or under 5 if that zero is sharp. The strongest peak of energy loss can lie far higher. Over 8 eV ε₁ often grazes zero, so the plasmon can be many eV wide, and another zero could have counted. Its energy hasn't been tested against measurement.", "The remaining notes are on the crystal's structure and ground state.", "Er is calculated as trivalent, with its 4f electrons held in the core, so their moment and levels are left out. Its PAW file is pslibrary's, regenerated with an added f projector that was set by agreement with VASP."], "caution": "The crystal's structure or ground state is in some doubt; see the notes after the results.", "values": {"unscreened_plasma_energy_of_free_electrons_eV": 3.03, "least_unscreened_plasma_energy_over_polarisations_eV": 2.26, "polarisation_of_plasmon_and_onset": "across c", "lowest_plasmon_eV": 15.52, "interband_onset_eV": null, "reflectance_percent": {"450 nm": 32, "550 nm": 54, "633 nm": 63, "650 nm": 63}, "permittivity_at_633_nm": {"ε1": -9.5, "ε2": 17}, "interband_ε2": {"0.5 eV": 6.4, "0.75 eV": 12, "1 eV": 64, "1.25 eV": 37, "1.5 eV": 24, "2 eV": 15, "3 eV": 7.2, "5 eV": 11}, "plasmonic_quality_−ε1/ε2_at_633_nm": 0.55, "colour_CIELAB": {"L*": 78, "a*": 3, "b*": 24, "C*": 24}, "sunlight_absorbed_by_an_opaque_piece_percent": 44, "daylight_through_a_10_nm_film_percent": 39, "width_of_hyperbolic_range_eV": 0.18, "absorption_of_a_small_sphere_in_water_um2_per_um3": {"400 to 700 nm": 23, "700 to 1350 nm": 4.2}, "mean_interband_ε2_from_800_to_2500_nm": 31}, "structure": {"cell": {"a": 4.087, "c": 7.442}, "sites": [["Er", "2a", 0, 0, 0], ["Cu", "2c", "1/3", "2/3", 0.25], ["Si", "2d", "1/3", "2/3", 0.75]], "relaxed_in": "r²SCAN", "starting_structure": "a measured one from the Crystallography Open Database"}, "ground_state": {"method": "r²SCAN", "program": "our DFT code", "energy_above_hull_meV_per_atom": 0, "magnetic_order_without_4f_moments": "none"}, "notes_on_the_results": {"notes": ["The free electrons' plasma energy is 3.03 eV (3.4 across c and 2.3 along c). The plasmon is given for light polarised across c, where the crystal conducts best. That polarisation's ε₁ first rises through zero at 0.62 eV, but with an ε₂ of 7.3 that is too damped to count as a plasmon. The lowest zero that is sharp, or has little loss, is the plasmon at 15.52 eV.", "Up to 8 eV, the mean ε₂ of the transitions between bands has local peaks of 62 at 1.0 eV and 12 at 4.7 eV. For light polarised across c, the ε₂ of the transitions between bands is already over 1 at 0.3 eV, the lowest energy that is looked at, so no onset is given. A clear window, in which it stays under 1 just above the plasmon, is looked for only where the plasmon lies under 5 eV.", "At 633 nm, by axis, ε is −12 + 19i across c and −5.3 + 13i along c. Depending on the polarisation, it reflects 67% across c and 56% along c, a contrast of 10 points by the unrounded values.", "Between 0.5 and 5 eV, a small sphere of it in water absorbs with its most prominent peak at 2.45 eV, where its cross-section for each volume is 34 μm² per μm³ and ε is −1.8 + 6.8i for the polarisation that absorbs most. By 5 eV that cross-section has risen further, to 48. The sphere's plasmon needs ε₁ near −3.5 and a small ε₂.", "From 0.38 eV to 0.56 eV the crystal is hyperbolic: ε₁ is negative for one polarisation and positive for another, and in both larger in size than ε₂. The loss matters least at 0.44 eV, where ε is −39 + 20i across c and 29 + 14i along c. Its lower end is set by the positive ε₁, and just beyond it ε is 15 + 16i along c. Its upper end is set by the negative ε₁, and just beyond it ε is −7.9 + 8.8i across c.", "The remaining notes are on the crystal's structure and ground state.", "Only estimates put some other structures of this formula higher, so one may still be lower. They rest partly on a stored DFT result in VASP's r²SCAN, shifted by a fit to the scale of our DFT code's r²SCAN, and partly on a structure that a learned potential relaxed, and DFT didn't."]}, "run_times": {"this_property": ["Our DFT code, r²SCAN single point with independent-particle optics (6 atoms, 726 k-points, 43 empty bands): 9.2 min on 4 vCPUs (AMD EPYC)."]}}